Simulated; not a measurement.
{"formula": "CaHgSn", "space_group": "P6_3/mmc", "property": "plasma frequency and Fermi velocity", "method": {"name": "r²SCAN", "program": "The DFT code and BoltzTraP2 26.3.1", "known_error": "In our tests on 28 metals, its plasma frequencies missed the measured ones by 13% in the median and were mostly too high, most of all in the magnets Fe and FeSn, at 1.7 and 2.6 times the measured."}, "notes": ["The remaining notes are on the crystal's structure and ground state.", "A real form can lie above another if it is made at high pressure or temperature. DFT can also misrank two forms, as r²SCAN puts rutile above anatase, and hcp Co above bcc."], "caution": "Some of these results are doubtful; see the notes after them.", "structure": {"cell": {"a": 4.793, "c": 8.299}, "sites": [["Ca", "2a", 0, 0, 0], ["Hg", "2c", "1/3", "2/3", 0.25], ["Sn", "2d", "1/3", "2/3", 0.75]], "relaxed_in": "r²SCAN", "starting_structure": "a calculated one from the Materials Project"}, "values": {"plasma_frequency_eV": null, "rms_fermi_velocity_1e5_m_per_s": null, "resistivity_times_mean_free_path_1e-16_ohm_m2": null}, "ground_state": {"method": "r²SCAN", "program": "dft", "energy_above_hull_meV_per_atom": 75, "magnetic_order": "none"}, "notes_on_the_results": {"notes": ["The sums over the Fermi surface are at 300 K, without spin–orbit coupling. The plasma frequency is Drude's, unscreened. All electrons are taken to have one mean free path λ, which isn't calculated. Correlations that make electrons heavier are left out. The figures below failed a check, so they are only a guide, and aren't given as values.", "The plasma frequency is 2.66 eV in the ab plane and 1.40 along c, with a root mean square of 2.32. The root-mean-square velocity is 5.77 × 10⁵ m/s. On their own k-mesh, these sums have 0.17 states per eV and atom at the Fermi level.", "The resistivity times λ is 52.2 × 10⁻¹⁶ Ω m² in the ab plane and 98.9 along c, with a harmonic mean of 62.0.", "These figures fail our check of the slopes at some points, where the interpolated ones are about 6% too shallow.", "The remaining notes are on the crystal's structure and ground state.", "The crystal lies 75 meV per atom above another structure of this formula, one from the Materials Project in space group P6_3mc."]}, "run_times": {"this_property": ["r²SCAN single point with band energies, 2 runs (6 atoms, 320 k-points): 12 s (bands at 120 k-points) and 14 s (bands at 56 k-points) on 4 vCPUs (AMD EPYC).", "r²SCAN single point with band energies, 15 runs (6 atoms, 320 k-points): from 8 s (bands at 240 k-points) to 43 s (bands at 3,065 k-points) on 16 vCPUs (AMD EPYC), summing to 4.5 min.", "BoltzTraP2, band interpolation and Boltzmann transport, 5 runs (6 atoms, 6 bands): from 6 s (56 irreducible k-points) to 34 s (1,680 irreducible k-points) on 4 vCPUs (AMD EPYC), summing to 69 s.", "BoltzTraP2, band interpolation and Boltzmann transport, 2 runs (6 atoms, 6 bands): 2.6 min (4,607 irreducible k-points) and 18 min (12,259 irreducible k-points) on 32 vCPUs (AMD EPYC).", "Together these used 12 vCPU-hours."]}}